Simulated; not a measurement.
{"formula": "Pa2O2Se2S", "space_group": "R-3m", "property": "spin–orbit splittings at the band edges", "method": {"name": "r²SCAN with spin–orbit coupling", "program": "dft", "known_error": "In our tests on 11 semiconductors with no atom heavier than tellurium, r²SCAN's split-off energies were typically 5% under the measured ones (in Carrier and Wei, arXiv:cond-mat/0403409), while its gaps are usually too narrow, and its spin splittings have had only one test against measurement (Sakano et al., arXiv:1205.3005)."}, "notes": ["The bands, and so the gap, were made self-consistent with spin–orbit coupling, with no atom moved.", "The crystal has an inversion, which with time reversal keeps every level twofold, so no band's spins are split.", "The remaining notes are on the crystal's structure and ground state.", "Few compounds of Pa have been made, so a missing competing phase is likelier than usual.", "With spin–orbit coupling a gap in r²SCAN+rVV10 is usually too narrow, so it needn't be nearer the real one than the gap without."], "caution": "The crystal's structure or ground state is in some doubt; see the notes after the results.", "structure": {"cell": {"a": 3.84, "c": 32.512}, "sites": [["Pa", "6c", 0, 0, 0.398], ["O", "6c", 0, 0, 0.2738], ["Se", "6c", 0, 0, 0.1212], ["S", "3a", 0, 0, 0]], "relaxed_in": "r²SCAN+rVV10", "starting_structure": "a calculated one from the Alexandria database"}, "values": {"r²SCAN_gap_without_the_coupling_eV": 0.74, "r²SCAN_gap_with_the_coupling_eV": 0.55, "valence_top_at": "Γ", "conduction_bottom_at": "Γ", "valence_spin_splitting_meV": 0, "valence_spin_splitting_coefficient_α_eV_Å": 0, "conduction_spin_splitting_meV": 0, "conduction_spin_splitting_coefficient_α_eV_Å": 0}, "ground_state": {"method": "r²SCAN+rVV10", "program": "dft", "energy_above_hull_meV_per_atom": 9, "magnetic_order": "none"}, "notes_on_the_results": {"notes": ["Without the coupling, the valence edge at Γ has three levels within 255 meV. With it, the second pair of levels there lies 226 meV lower than the first, and the third 530 meV lower. The closest fit to one threefold level has a split-off energy of 361 meV. That doesn't count as a value, since the fit misses one of the levels by 54 meV.", "Without the coupling, the conduction edge isn't a threefold level that lies clear of the other bands, so it gets no split-off energy.", "The remaining notes are on the crystal's structure and ground state.", "At its size, the gap in r²SCAN+rVV10 is typically 20 to 40% too narrow, by our tests, and can be under half the real one."]}, "run_times": {"this_property": ["r²SCAN single point, 2 runs (7 atoms): 6 s (100 k-points) and 18 s (338 k-points) on 4 vCPUs (Intel Xeon).", "r²SCAN single point with band energies, 2 runs (7 atoms, 169 k-points): 6 s (bands at 3 k-points) and 12 s (bands at 88 k-points) on 4 vCPUs.", "r²SCAN+SOC single point with band energies (7 atoms, 98 k-points, with a search for the band edges over many further k-points): 8 s on 16 vCPUs (Intel Xeon).", "Together these used 4.9 vCPU-minutes."]}}